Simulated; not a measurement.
{"formula": "La2Pd5Ga5", "space_group": "Pmmm", "property": "orbital make-up of the electronic states", "method": {"name": "r²SCAN, with Löwdin's projections of the states", "program": "our DFT code", "known_error": "In our tests on 61 crystals, our DFT code and VASP agreed within 0.05 eV on a centre and 1 point on a share nine times in ten, but another choice of orbitals often changes a share by 10 to 60% of itself, and typically moves a centre by 0.1 eV, or by 0.3 for an early metal's d and 0.7 for a metal's p."}, "notes": ["Our DFT code projects the states on free atoms' orbitals, made orthogonal by Löwdin's method, and our own script averages over energy, so counts and shares are approximate.", "A shell's centre is the mean energy of the middle 80% of its filled states, over all its element's atoms, and its marks are the means around their 10% and 90% points. Its count includes its share of the bonds, so a formally empty shell has one too.", "Energies are from the Fermi level, and states are counted down to −12 eV, or −17 for La 5d, Ga 4s and Ga 4p. A shell may have gaps between its marks, so its centre is a mean and needn't be a level. Weight in a distant band can pull a mark far out, and the centre too.", "Densities of states are of both spins, and are converged to about 5%, except beside narrow peaks and in dips. Those at the Fermi level are averaged over about 0.1 eV, so beside a steep edge they take in its tail.", "The rest of the states lies in shells that aren't named, such as most elements' outer s, or in no orbital, as between the atoms. Most metals' empty p shells aren't projected on, so their neighbours' counts and shares take in part of that weight.", "The d shell of La is wide enough to take in part of the neighbours' states, so its weight in the filled states and at the Fermi level can be too high.", "The f shell of La is empty in the free atom, so its count is mixed in from other states, and its weight in the filled states and at the Fermi level depends much on the projection."], "structure": {"cell": {"a": 4.332, "b": 5.387, "c": 9.452}, "sites": [["La", "1a", 0, 0, 0], ["La", "1g", 0, 0.5, 0.5], ["Pd", "1d", 0.5, 0, 0.5], ["Pd", "2q", 0, 0, 0.3133], ["Pd", "2r", 0, 0.5, 0.1645], ["Ga", "1f", 0.5, 0.5, 0], ["Ga", "4v", 0.5, 0.2534, 0.2603]], "relaxed_in": "r²SCAN", "starting_structure": "a calculated one from the Alexandria database"}, "values": {"filled_shells": {"La 5d": {"electrons_per_atom": 2.0, "centre_eV": -2.43, "lower_mark_eV": -6.3, "upper_mark_eV": -0.2}, "La 4f": {"electrons_per_atom": 0.2, "centre_eV": -2.12, "lower_mark_eV": -4.6, "upper_mark_eV": -0.2}, "Pd 4d": {"electrons_per_atom": 9.2, "centre_eV": -3.24, "lower_mark_eV": -4.7, "upper_mark_eV": -1.7}, "Ga 4s": {"electrons_per_atom": 1.1, "centre_eV": -6.75, "lower_mark_eV": -9.2, "upper_mark_eV": -1.9}, "Ga 4p": {"electrons_per_atom": 2.2, "centre_eV": -3.19, "lower_mark_eV": -7.5, "upper_mark_eV": -0.4}}, "states_at_the_fermi_level_per_eV_per_atom": 0.52, "mean_states_per_eV_per_atom_in_ranges_from_the_fermi_level": {"−1.5 to 0 eV": 0.5, "−0.3 to 0 eV": 0.61, "0 to 0.3 eV": 0.43, "0 to 1.5 eV": 0.36}, "shares_at_the_fermi_level_percent": {"Ga 4p": 39, "La 5d": 25, "Pd 4d": 22, "Ga 4s": 3, "La 4f": 3, "the rest": 8}, "states_at_the_fermi_level_per_eV_per_atom_of_its_element": {"La 5d": 0.79, "La 4f": 0.087, "Pd 4d": 0.27, "Ga 4s": 0.044, "Ga 4p": 0.49}}, "ground_state": {"method": "r²SCAN", "program": "our DFT code", "energy_above_hull_meV_per_atom": 36, "magnetic_order": "none"}, "notes_on_the_results": {"notes": ["Within 1.5 eV of the Fermi level the density of states, per eV and atom and averaged over about 0.1 eV, is highest (0.65) at −0.60 eV. It stays above half of that from −1.38 to +0.88 eV. Within 1.5 eV of the Fermi level it is lowest (0.26) at the lower end of that range."]}, "run_times": {"this_property": ["Our DFT code, r²SCAN single point with density of states (12 atoms, 224 k-points, 1,260-point k-mesh for the density of states): 40 s on 16 vCPUs (AMD EPYC)."]}}